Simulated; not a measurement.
{"formula": "Na2MnCl6", "space_group": "R-3", "property": "relaxed structure and formation energy", "method": {"name": "r²SCAN+U+rVV10 (U = 1.7 eV on Mn)", "program": "dft", "known_error": "On oxides and halides with a U in our tests, it missed measured formation enthalpies by 0.03 eV per atom and volumes by 2% on average. Its competing phases and elements may have used any of our builds. Put on one zero, their energies agreed within 0.13 meV per atom in nine of ten, but about one magnetic run in fifty ended in another state."}, "notes": ["A learned potential took the relaxation's first steps, and DFT finished it. No distortion of lower symmetry was looked for, except any that an order of spins or orbitals brings, so the crystal may be unstable against one.", "The hull is built from a list of measured and predicted phases of these elements, in the same method. Most of those were relaxed by a learned potential and then loosely by DFT, which in a few left the potential's cell as it was.", "The energies of the metals with a U, and of O₂, F₂ and Cl₂, each have a shift that is fitted to measured formation enthalpies.", "The formation energy is relative to bcc Na, Mn's fitted energy and Cl₂'s fitted energy.", "In our tests on five chlorides and bromides, the gap in r²SCAN with a U was up to 1.5 eV too narrow.", "r²SCAN+U+rVV10 can choose the wrong magnetic order, or give one to a crystal that really has none."], "structure": {"cell": {"a": 6.613, "c": 16.183}, "sites": [["Na", "6c", 0, 0, 0.299], ["Mn", "3a", 0, 0, 0], ["Cl", "18f", 0.0541, 0.307, 0.0818]], "relaxed_in": "r²SCAN+U+rVV10 (U = 1.7 eV on Mn)", "before_relaxation": {"source": "a calculated one, made by putting other elements into a structure from the Materials Project or the Crystallography Open Database and relaxing it with the learned potential PET-OMat", "space_group": "R-3", "cell": {"a": 6.765, "c": 17.44}, "sites": [["Na", "6c", 0, 0, 0.3143], ["Mn", "3a", 0, 0, 0], ["Cl", "18f", 0.0336, 0.2916, 0.0762]]}}, "values": {"formation_energy_eV_per_atom": -1.482, "energy_above_hull_meV_per_atom": 14, "band_gap_eV": 1.21, "gap_is_direct": false, "least_direct_gap_eV": 1.47, "density_g_per_cm3": 2.55, "volume_Å3_per_atom": 22.7, "magnetic_order": "ferromagnetic", "kind_of_order_is_decided_in_this_method": true, "net_moment_μB_per_formula_unit": 3.0, "dimensions_of_bonding": 2, "is_polar": false, "nearest_neighbours_Å": {"Mn–Cl": 2.3, "Na–Cl": 2.76}, "neighbours": {"Na": "6 Cl (3 at 2.76 and 3 at 2.86 Å)", "Mn": "6 Cl at 2.30 Å [MnCl₆ octahedron]", "Cl": "1 Mn at 2.30 Å and 2 Na at 2.76 and 2.86 Å"}, "shortest_distances_of_other_pairs_Å": {"Na–Mn": 3.86, "Na–Na": 3.98}, "lowest_mixture_of_other_formulas": [{"formula": "MnCl3", "space_group": "P-1", "share_of_atoms": 0.444, "formation_energy_eV_per_atom": -1.253, "structure_is_by_analogy": true}, {"formula": "NaCl", "space_group": "Fm-3m", "share_of_atoms": 0.444, "formation_energy_eV_per_atom": -2.091, "structure_is_from": "the Materials Project"}, {"formula": "Cl2", "share_of_atoms": 0.111}], "energy_above_that_mixture_meV_per_atom": 4}, "notes_on_the_results": {"notes": ["Through its 6 Cl, Na shares edges with 3 Na and 3 Mn. Through its 6 Cl, Mn shares edges with 6 Na.", "The strongest bonds, judged by their lengths, form layers, and the shortest contact between those is Cl–Cl at 3.50 Å.", "The crystal lies 14 meV per atom above another structure of this formula, one from Alexandria in space group P2_1/c. That structure has a formation energy of −1.496 eV per atom and 21.9 Å³ per atom, and is listed with 18 atoms in its primitive cell. On its own mesh of k-points, that structure's gap is 1.3 eV in r²SCAN+U+rVV10 (a full calculation may find another magnetic order, and a gap that differs by about 1 eV).", "Occupations of the d shells' natural orbitals, out of 1 for each spin, with U = 1.7 eV on Mn: Mn, majority 1.00 × 3, 0.65 × 2 and minority 0.32 × 2, 0.09 × 3.", "The band gap is indirect, from Γ to the zone-boundary point k = (0, 0.5, 1). Both edges of the gap belong to the majority spin. The least direct gap within one spin lies at a point near k = (0.45, −0.42, 0.91). Here k is in the reciprocal axes of the conventional cell."]}, "run_times": {"relaxation_and_ground_state": ["r²SCAN+U+rVV10 single point, 7 runs (spin-polarised): from 6 s (9 atoms, 3×3×3 k-mesh, light settings) to 19 s (9 atoms, 98 k-points, light settings) on 4 vCPUs (Intel Xeon), summing to 83 s.", "r²SCAN+U+rVV10 single point, 7 runs (spin-polarised, light settings): from 5 s (18 atoms, 32 k-points) to 10 s (36 atoms, 16 k-points) on 16 vCPUs, summing to 47 s.", "r²SCAN+U+rVV10 relaxation, 6 runs (spin-polarised): from 4 s (9 atoms, 4×4×4 k-mesh, 2 steps) to 34 s (36 atoms, 64 k-points, 2 steps) on 16 vCPUs (AMD EPYC), summing to 78 s.", "r²SCAN+U+rVV10 single point with band energies, 3 runs (9 atoms, 256 k-points, spin-polarised): from 6 s (bands at 70 k-points) to 10 s (bands at 19 k-points) on 16 vCPUs (AMD EPYC), summing to 22 s.", "Together these used 45 vCPU-minutes."]}}